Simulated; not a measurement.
{"material": "amorphous B₆₀N₂₇H₈Si₅ at 2.475 g/cm³", "family": "covalent amorphous films", "design": {"base": "B", "second": "N", "second_percent": 27, "third": "Si", "third_percent": 5, "fourth": "H", "fourth_percent": 8, "packing": 86}, "nominal_atomic_percent": {"B": 60.0, "H": 8.0, "N": 27.0, "Si": 5.0}, "method": "One cell of this glass, which learned potentials quenched from the melt and DFT then relaxed. One cell's values scatter about the glass's. Springs hindered gas molecules from forming while it was hot, and where there is Si they also hinder any O from bonding to C or H. The density is an input. So fast a quench leaves far more dangling bonds than a real film has, and the composition may really crystallise or unmix. VASP then calculated the cells in r²SCAN+rVV10 at one k-point, without spin. A learned potential proposes how the ions follow a strain or a field, and directions in which it slides are pinned. That can leave one cell's modulus a fifth too high. The moduli are Voigt's averages, an upper bound. Neighbours are counted within 0.4 Å of the sum of their covalent radii but not across four-membered rings, and their means are over the atoms other than hydrogen. The mean bond length averages each kind of bond's median, and leaves out bonds to hydrogen. The formation energy is from the elements' crystals and molecules, with no correction. The electrons' responses are plain r²SCAN's. The spectrum is of independent electrons on a finer mesh, with the empty bands raised by HSE06's shift. The index is at 633 nm, from ε∞ in a finite field, with that spectrum's dispersion.", "check_against_measurements": {"summary": "Against measurements on deposited films, at their measured densities, this method's mean error, and its root-mean-square error in a change, were: Young's modulus 15% high and 31% (9 cases, and 4 with no value); index 31% high and 76% (10 cases, and 7 with no value); dielectric constant κ 4% low and 23% (13 cases, and 1 with no value). Over amorphous materials of all sorts, they were 1% high and 2% for 50 bond lengths, and 1% high and 13% for 53 coordination numbers. The index did no better than predicting no change. No formation energy or thermal conductivity was compared.", "properties": {"Young's modulus": {"bar": "missed, with an error in a change of 31%, against a bar of 22% and 143% for predicting no change", "least_change_taken_as_resolved": "37%"}, "dielectric constant κ": {"bar": "missed, with an error in a change of 23%, against a bar of 15% and 40% for predicting no change", "least_change_taken_as_resolved": "27%"}, "mean bond length": {"bar": "missed, with an error in a change of 2.7% among films, against a bar of 2% and 22% for predicting no change", "least_change_taken_as_resolved": "4%"}, "mean coordination number": {"bar": "missed, with an error in a change of 13% (15% among films), against a bar of 10% and 69% for predicting no change", "least_change_taken_as_resolved": "17%"}}, "failed": {"refractive index": "an error in a change of 76%, against a bar of 3.5% and 18% for predicting no change"}}, "atoms_in_the_cell": {"B": 64, "H": 9, "N": 29, "Si": 5}, "density_g_per_cm3": 2.475, "mean_coordination": 4.286, "mean_bond_length_angstrom": 1.684, "formation_energy_ev_per_atom": -0.366, "pressure_gpa": -1.543, "hse06_gap_between_levels_at_gamma_ev": 0.509, "failures": ["It gave no elastic constants. The learned potential, which proposes the ions' moves, kept sliding into other minima.", "It gave no response to a field. Its ε∞ was very uneven or far too large, as a level in the gap can make it, and is left out."], "structure_from_the_learned_potential": {"cubic_cell_side_angstrom": 9.424, "positions_angstrom": {"B": [[5.651, 3.735, 8.551], [7.988, 4.173, 7.014], [9.424, 1.468, 8.237], [3.537, 8.502, 5.995], [4.263, 1.768, 5.616], [1.218, 6.044, 7.617], [7.022, 5.568, 1.514], [9.039, 4.903, 0.147], [6.433, 3.628, 3.083], [1.67, 6.149, 3.182], [3.269, 3.492, 3.166], [5.053, 4.28, 7.087], [7.288, 5.801, 3.983], [6.372, 6.705, 8.311], [2.345, 0.202, 6.826], [1.618, 3.387, 8.689], [4.612, 2.678, 4.095], [2.942, 6.952, 5.591], [4.846, 8.953, 9.168], [9.119, 9.07, 0.648], [9.292, 0.493, 5.746], [2.946, 0.753, 5.314], [5.414, 0.666, 6.499], [6.937, 9.079, 6.622], [1.937, 3.993, 4.298], [4.567, 0.229, 5.023], [6.02, 1.368, 2.251], [6.221, 6.785, 0.586], [2.833, 1.891, 6.679], [4.197, 4.122, 0.107], [6.207, 0.71, 9.258], [5.683, 6.558, 4.134], [7.447, 9.281, 8.345], [6.642, 1.215, 7.569], [9.388, 5.321, 5.138], [1.92, 5.712, 0.387], [3.254, 1.135, 8.068], [0.654, 3.092, 6.222], [4.057, 6.033, 4.451], [5.262, 8.465, 6.145], [5.278, 6.063, 7.134], [2.944, 4.013, 1.623], [8.309, 7.909, 4.733], [8.97, 6.748, 9.266], [4.953, 6.835, 5.683], [3.951, 9.084, 1.154], [4.655, 3.374, 5.67], [9.039, 0.175, 3.092], [4.93, 0.993, 8.147], [3.113, 1.726, 0.167], [4.098, 9.032, 7.606], [6.376, 3.166, 0.57], [0.32, 8.479, 7.633], [3.723, 4.355, 4.54], [6.65, 5.07, 7.576], [7.516, 5.76, 9.265], [6.374, 8.282, 9.194], [7.504, 4.047, 8.715], [8.568, 7.285, 2.298], [7.719, 2.413, 6.99], [4.64, 4.712, 1.71], [0.395, 2.268, 3.821], [2.899, 8.022, 3.137], [0.229, 1.965, 1.276]], "H": [[2.037, 8.826, 3.18], [2.253, 0.77, 4.383], [7.84, 6.362, 5.995], [2.703, 7.699, 0.075], [3.471, 2.265, 3.357], [5.057, 0.022, 3.983], [1.021, 7.038, 2.719], [2.839, 1.158, 2.21], [5.934, 0.204, 2.475]], "N": [[2.882, 3.238, 0.247], [0.303, 7.111, 8.033], [9.0, 0.047, 8.612], [8.585, 8.244, 3.358], [1.883, 5.213, 1.766], [1.146, 2.902, 4.829], [0.253, 2.864, 2.424], [3.228, 0.89, 1.317], [8.036, 5.919, 2.583], [8.299, 6.411, 5.081], [9.322, 0.991, 4.214], [2.809, 6.813, 3.992], [2.843, 6.713, 9.33], [1.104, 4.925, 8.773], [0.908, 5.114, 3.984], [0.573, 2.298, 9.242], [9.245, 4.41, 6.24], [9.279, 0.607, 1.671], [8.074, 8.917, 5.737], [6.381, 1.752, 0.924], [3.898, 8.035, 2.158], [2.222, 5.996, 6.577], [9.16, 1.874, 6.778], [6.234, 4.235, 1.741], [0.97, 9.103, 6.534], [5.821, 2.357, 3.29], [1.987, 3.178, 7.107], [7.018, 4.324, 4.164], [8.962, 7.68, 0.951]], "Si": [[0.146, 4.572, 2.093], [4.402, 6.057, 8.958], [3.047, 4.474, 6.426], [6.63, 3.6, 5.68], [4.983, 6.646, 2.261]]}}, "structure_relaxed_by_dft": {"cubic_cell_side_angstrom": 9.424, "positions_angstrom": {"B": [[5.681, 3.687, 8.518], [8.001, 4.171, 6.972], [0.026, 1.447, 8.21], [3.549, 8.511, 5.983], [4.287, 1.781, 5.556], [1.133, 6.017, 7.566], [7.029, 5.55, 1.496], [8.9, 4.747, 0.12], [6.48, 3.647, 3.098], [1.655, 6.156, 3.157], [3.403, 3.611, 3.103], [5.073, 4.294, 7.073], [7.312, 5.834, 3.987], [6.321, 6.655, 8.332], [2.387, 0.185, 6.889], [1.616, 3.4, 8.682], [4.651, 2.671, 4.07], [2.941, 6.967, 5.609], [4.726, 9.113, 9.163], [9.12, 9.054, 0.622], [9.305, 0.518, 5.725], [2.98, 0.72, 5.353], [5.513, 0.688, 6.406], [6.946, 9.098, 6.613], [1.986, 4.022, 4.295], [4.591, 0.208, 5.004], [6.1, 1.363, 2.292], [6.178, 6.888, 0.59], [2.949, 1.885, 6.738], [4.268, 4.056, 0.136], [6.155, 0.765, 9.243], [5.685, 6.534, 4.108], [7.412, 9.336, 8.337], [6.673, 1.255, 7.522], [9.412, 5.323, 5.122], [1.889, 5.692, 0.344], [3.247, 1.014, 8.205], [0.708, 3.074, 6.191], [4.021, 6.064, 4.478], [5.277, 8.46, 6.197], [5.28, 6.051, 7.104], [2.82, 4.01, 1.628], [8.334, 7.922, 4.72], [8.862, 6.788, 9.172], [4.947, 6.85, 5.684], [3.892, 9.159, 1.198], [4.669, 3.394, 5.66], [9.038, 0.176, 3.072], [4.939, 1.138, 7.973], [2.993, 1.722, 0.26], [4.14, 8.964, 7.579], [6.179, 3.194, 0.621], [0.289, 8.478, 7.595], [3.73, 4.392, 4.536], [6.662, 5.092, 7.565], [7.474, 5.778, 9.27], [6.305, 8.353, 9.211], [7.535, 3.994, 8.658], [8.597, 7.276, 2.275], [7.765, 2.445, 7.008], [4.584, 4.656, 1.817], [0.424, 2.267, 3.81], [2.874, 8.045, 3.154], [0.216, 1.955, 1.266]], "H": [[2.001, 8.834, 3.188], [2.235, 0.759, 4.46], [7.862, 6.368, 5.977], [2.988, 7.329, 0.692], [3.591, 2.359, 3.252], [5.023, 9.372, 3.943], [0.992, 7.042, 2.699], [2.725, 1.147, 2.336], [6.109, 0.192, 2.512]], "N": [[2.855, 3.259, 0.266], [0.224, 7.1, 7.963], [8.984, 0.042, 8.594], [8.589, 8.245, 3.335], [1.824, 5.231, 1.734], [1.208, 2.898, 4.797], [0.245, 2.85, 2.416], [3.126, 0.925, 1.432], [8.046, 5.914, 2.568], [8.335, 6.424, 5.066], [9.339, 0.993, 4.195], [2.781, 6.822, 3.969], [2.835, 6.676, 9.347], [1.052, 4.943, 8.75], [0.917, 5.116, 3.963], [0.584, 2.287, 9.23], [9.276, 4.413, 6.232], [9.265, 0.594, 1.647], [8.103, 8.92, 5.736], [6.307, 1.781, 0.948], [3.889, 8.068, 2.165], [2.194, 6.004, 6.584], [9.189, 1.876, 6.752], [6.223, 4.261, 1.779], [0.997, 9.136, 6.554], [5.925, 2.346, 3.353], [2.059, 3.151, 7.136], [7.063, 4.358, 4.169], [8.97, 7.654, 0.908]], "Si": [[0.098, 4.564, 2.108], [4.372, 5.981, 8.887], [3.049, 4.505, 6.39], [6.621, 3.521, 5.625], [4.941, 6.626, 2.236]]}}, "run_times": ["melt and quenches on learned NEPs in LAMMPS, and an anneal on PET-MAD-S 1.6, 6 runs (103 to 108 atoms): 3,476 to 4,689 s each on 4 vCPUs (AMD EPYC, Intel Xeon).", "r²SCAN+rVV10 relaxation in VASP, 6 runs (103 to 108 atoms): 431 to 1,007 s each on 16 vCPUs (AMD EPYC).", "r²SCAN response to a field in VASP, 4 runs (103 to 108 atoms): 410 to 1,086 s each on 16 vCPUs (AMD EPYC, Intel Xeon).", "r²SCAN+rVV10 force constants in VASP, with no result, 3 runs: 361 to 559 s each on 16 vCPUs (AMD EPYC).", "r²SCAN+rVV10 elastic constants in VASP, with no result: 499 s on 16 vCPUs (AMD EPYC).", "HSE06 levels in VASP, 4 runs (103 to 108 atoms): 48 to 86 s each on 16 vCPUs (AMD EPYC, Intel Xeon).", "r²SCAN optical spectrum in VASP, 4 runs (103 to 108 atoms): 163 to 336 s each on 16 vCPUs (AMD EPYC).", "r²SCAN+rVV10 force constants in VASP (108 atoms): 430 s on 16 vCPUs (AMD EPYC).", "r²SCAN+rVV10 elastic constants in VASP, 5 runs (103 to 108 atoms): 856 to 1,697 s each on 16 vCPUs (AMD EPYC)."]}